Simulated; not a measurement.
{"formula": "C6H4O2NCl", "space_group": "P-1", "property": "refractive index and optical absorption", "method": {"name": "r²SCAN+rVV10 by independent particles, moved to HSE06's gap, without excitons, local fields, phonons or spin–orbit coupling", "program": "dft", "known_error": "In our tests on three crystals of molecules or rare-gas atoms the refractive index was 6 to 9% too high, partly because their relaxed cells are denser than the measured ones."}, "notes": ["Local fields, which are strong in a molecule or a molecular ion, would lower the index most along its bonds, and can halve the birefringence, though they hardly changed a carbonate's.", "The onsets rest on HSE06's gap, which is too narrow in such crystals, and leave out excitons, which lower a real edge and so take back much of that error, or reverse it. In our two tests, that gap lay 0.3 and 0.4 eV above the measured edge of absorption.", "Coordinates of k are in the reciprocal axes of the conventional cell.", "The remaining notes are on the crystal's structure and ground state.", "In a crystal of molecules, the gap in r²SCAN+rVV10 was typically 35 to 45% narrower than by G₀W₀ in our tests."], "values": {"refractive_index_at_long_wavelengths": 1.79, "electronic_permittivity": 3.21, "refractive_index_at_589_nm": 1.84, "refractive_index_at_589_nm_by_polarisation": {"nearly perpendicular to the bc plane": 1.52, "at 14° from c": 1.91, "at 41° from b": 2.04}, "birefringence_at_long_wavelengths": 0.471, "birefringence_at_589_nm": 0.522, "abbe_number": 23, "onset_of_direct_absorption_at_1_per_μm_eV": 4.22, "onset_above_band_gap_eV": 0.14, "onset_of_direct_absorption_at_10_per_μm_eV": 4.42, "direct_absorption_at_589_nm_per_μm": 0, "efficiency_of_an_ideal_solar_cell_0.5_μm_thick_by_direct_absorption_percent": 0.0}, "structure": {"cell": {"a": 6.974, "b": 7.185, "c": 7.446, "alpha": 63.57, "beta": 69.61, "gamma": 65.04}, "sites": [["C", "2i", 0.2042, 0.2732, 0.3389], ["C", "2i", 0.2064, 0.2335, 0.5379], ["C", "2i", 0.2412, 0.0211, 0.6825], ["C", "2i", 0.2438, 0.9835, 0.897], ["C", "2i", 0.2697, 0.9069, 0.4128], ["C", "2i", 0.2726, 0.8548, 0.616], ["H", "2i", 0.1805, 0.4365, 0.2236], ["H", "2i", 0.1849, 0.366, 0.5831], ["H", "2i", 0.2518, 0.1315, 0.0587], ["H", "2i", 0.2963, 0.7809, 0.356], ["O", "2i", 0.2258, 0.818, 0.042], ["O", "2i", 0.2659, 0.1508, 0.9075], ["N", "2i", 0.2363, 0.1105, 0.2788], ["Cl", "2i", 0.3228, 0.5825, 0.7662]], "relaxed_in": "r²SCAN+rVV10", "starting_structure": "a measured one from the Crystallography Open Database"}, "ground_state": {"method": "r²SCAN+rVV10", "program": "dft", "energy_above_hull_meV_per_atom": 287, "magnetic_order": "none"}, "notes_on_the_results": {"notes": ["Every transition is moved up by 0.98 eV, which makes the least direct gap 4.22 eV, as in HSE06. The band gap in HSE06 is 4.08 eV, and without phonons nothing is absorbed between the two.", "The transition across r²SCAN+rVV10's least direct gap, at a point near k = (0.12, 0.28, 0.59), is weak: its Kane energy 2|p|²/m is 0.07 eV, as a mean over polarisations. The first transition at that point whose mean Kane energy is 1 eV or more lies 1.49 eV higher.", "Some polarisation reaches 1 per μm at 4.22 eV, and at 4.59 eV all of them do, a spread of 0.37 eV. The first polarisation lies at 16° from b and the last at 14° from a, 89° apart.", "Up to 11 eV, the mean ε₂, smoothed by 0.1 eV, has peaks of 2.5 at 5.0 eV, 6.8 at 6.0 eV, 2.8 at 7.2 eV and 1.5 at 8.8 eV.", "The remaining notes are on the crystal's structure and ground state.", "Another structure of this formula, a measured one (COD 2205754) in space group Pna2_1, made of separate C₆H₄O₂NCl molecules whose atoms are bonded differently, lies 8 meV per atom below the crystal."]}, "run_times": {"this_property": ["HSE06 single point with band energies (28 atoms, 3×3×3 k-mesh, bands at 10 k-points): 28 s on 16 vCPUs (Intel Xeon).", "r²SCAN+rVV10 single point with independent-particle optics (28 atoms, 4×4×4 k-mesh, 123 bands, k·p interpolation between the k-points): 33 s on 16 vCPUs (Intel Xeon).", "r²SCAN+rVV10 single point with independent-particle optics (28 atoms, 4×4×4 k-mesh, 1 k-point for the optics, 41 empty bands): 21 s on 16 vCPUs (Intel Xeon).", "Together these used 22 vCPU-minutes."]}}